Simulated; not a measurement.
{"formula": "Ca2FeSbO6", "space_group": "P2_1/c", "property": "lattice thermal conductivity", "of": {"temperature_K": 300}, "method": {"name": "the phonons' Boltzmann equation with three-phonon, four-phonon and isotope scattering but none by spins, and wave-like tunnelling between branches, on forces from r²SCAN+U", "program": "The DFT code, phono3py 4.13 and FourPhonon 1.3, with our own scripts for the force constants", "known_error": "In our test of r²SCAN near 300 K on 44 crystals that are bonded in three dimensions, it lay typically 13% above single crystals' measured values and 50% above polycrystals', and one in ten was off by a factor of 2. None of those was a metal or a magnet, or held hydrogen."}, "notes": ["The crystal is taken as perfectly ordered, and any mixing of its elements on one kind of site, as in a solid solution, would usually lower the conductivity, and greatly if their masses differ widely.", "The conductivity is a mean over directions, for the perfect lattice as it is at 0 K, whether or not that survives to this temperature.", "The force constants were fitted to the forces in 36 randomly displaced supercells, with Born charges found by perturbation theory with PBEsol+U, on the crystal as relaxed in that, with a U of 3.5 eV on Fe.", "The strongest bonds set the cubic forces' share, which says little of a loosely held atom.", "The carriers' medians are weighted by the heat that each mode carries, and that of the free path needn't be the product of the other two. These medians follow whichever modes still carry the heat, so more scattering can raise them.", "Branches are counted from the lowest at each wavevector.", "The phonons' mesh has 315 wavevectors, and a listed mode's share of the heat is that of all its equivalent wavevectors together. The modes nearest Γ also stand for the longer waves that the mesh misses, so their shares, and those of the lowest frequencies, depend on the mesh.", "Tunnelling between branches is in the conductivity, and is left out of the shares of the heat and of the medians.", "The grains' walls are taken to scatter every phonon. The values by axis within one grain have the bulk crystal's tunnelling.", "An element's sites are numbered in the order in which the structure lists them.", "The heat capacity and the diffusivity too are the vibrations' alone.", "Wavevectors q are in the reciprocal axes of the conventional cell.", "The values leave out spin–orbit coupling.", "The remaining notes are on the crystal's structure and ground state.", "In our tests on oxides, the gap in r²SCAN with a U missed measured ones by 0.5 eV on average, and was about as often too wide as too narrow.", "r²SCAN+U can choose the wrong magnetic order, or give one to a crystal that really has none."], "values": {"conductivity_W_per_m_K": 6.2, "conductivity_by_axis_W_per_m_K": {"a": 6.1, "b": 5.9, "c": 6.3}, "principal_conductivities_W_per_m_K": [5.9, 6.1, 6.7], "isotopically_pure_conductivity_W_per_m_K": 6.2, "conductivity_in_100_nm_grains_W_per_m_K": 4.4, "conductivity_by_axis_within_one_100_nm_grain_W_per_m_K": {"a": 4.4, "b": 4.2, "c": 4.6}, "frequency_below_which_heat_is_carried_in_100_nm_grains_cm-1": {"50%": 96, "90%": 245}, "percent_of_heat_by_the_lowest_three_branches_in_100_nm_grains": 63, "lattice_thermal_diffusivity_mm2_per_s": 2.2, "isochoric_heat_capacity_MJ_per_m3_K": 2.78, "heat_carriers": {"median_free_path_nm": 37, "median_speed_km_per_s": 3.8, "median_lifetime_ps": 8.0, "percent_of_heat_capacity_that_carries_half_the_heat": 0.64}, "frequency_below_which_heat_is_carried_cm-1": {"50%": 85, "90%": 206}, "percent_of_heat_by_frequency_cm-1": {"0 to 50": 19, "50 to 100": 46, "100 to 150": 17, "150 to 200": 7, "200 to 250": 4, "250 to 300": 2, "over 300": 4}, "percent_of_heat_by_branch": {"1": 21, "2": 25, "3": 27, "4": 4, "5": 3, "6": 1, "7 to 60": 19}, "modes_that_carry_the_most_heat": [{"branch": 3, "at": "q = (1/9, 0, 0)", "equivalent_wavevectors": 2, "frequency_cm-1": 62, "speed_km_per_s": 7.2, "lifetime_ps": 22, "percent_of_heat": 4.0}, {"branch": 3, "at": "q = (1/9, 0, −1/5)", "equivalent_wavevectors": 2, "frequency_cm-1": 57, "speed_km_per_s": 7.1, "lifetime_ps": 21, "percent_of_heat": 3.4}, {"branch": 3, "at": "q = (0, 1/7, 0)", "equivalent_wavevectors": 2, "frequency_cm-1": 64, "speed_km_per_s": 7.2, "lifetime_ps": 17, "percent_of_heat": 3.4}, {"branch": 3, "at": "q = (0, 1/7, 1/5)", "equivalent_wavevectors": 4, "frequency_cm-1": 93, "speed_km_per_s": 7.2, "lifetime_ps": 10, "percent_of_heat": 3.4}, {"branch": 3, "at": "q = (1/9, 1/7, 0)", "equivalent_wavevectors": 4, "frequency_cm-1": 89, "speed_km_per_s": 7.0, "lifetime_ps": 8.8, "percent_of_heat": 2.7}, {"branch": 3, "at": "q = (1/9, 1/7, −1/5)", "equivalent_wavevectors": 4, "frequency_cm-1": 85, "speed_km_per_s": 6.9, "lifetime_ps": 7.5, "percent_of_heat": 2.2}, {"branch": 2, "at": "q = (0, 1/7, 0)", "equivalent_wavevectors": 2, "frequency_cm-1": 40, "speed_km_per_s": 4.6, "lifetime_ps": 26, "percent_of_heat": 2.2}, {"branch": 3, "at": "q = (0, 0, 1/5)", "equivalent_wavevectors": 2, "frequency_cm-1": 64, "speed_km_per_s": 7.2, "lifetime_ps": 12, "percent_of_heat": 2.1}], "heat_capacity_weighted_anharmonic_linewidth_percent_of_frequency": 2.0, "cubic_forces_at_classical_thermal_displacements_percent_of_harmonic": 14, "four_phonon_percent_of_heat_carrying_phonons_scattering": 9, "tunnelling_percent_of_conductivity": 9}, "structure": {"cell": {"a": 5.429, "b": 5.559, "c": 9.442, "beta": 124.93}, "sites": [["Ca", "4e", 0.2373, 0.0496, 0.7494], ["Fe", "2a", 0, 0, 0], ["Sb", "2d", 0.5, 0, 0.5], ["O", "4e", 0.1593, 0.2024, 0.4534], ["O", "4e", 0.2522, 0.7082, 0.4518], ["O", "4e", 0.3433, 0.0284, 0.2525]], "relaxed_in": "r²SCAN+U (U = 2.5 eV on Fe)", "starting_structure": "a calculated one from the Materials Project"}, "ground_state": {"method": "r²SCAN+U", "program": "dft", "energy_above_hull_meV_per_atom": 0, "magnetic_order": "antiferromagnetic"}, "notes_on_the_results": {"notes": ["The direction of the lowest principal value lies along b.", "The forces are those of the antiferromagnetic state that was calculated, at 0 K. Its spins then have less symmetry than the crystal, so the fit averages the force constants over their domains, and misses the harmonic forces by 0.2%. Heat that the spins carry is left out, and so is their scattering of phonons. That scattering would lower the lattice's part, above all where the spins are disordered. In our test at 300 K, MnF₂, MnO and MnTe, and NiO and Fe₂O₃ with a U, came out at 0.7 to 1.4 times their measured conductivities, but Cr₂O₃ at 3.4 times.", "The conductivity would be 10% higher without four-phonon scattering, and unchanged in the relaxation-time approximation.", "Our own correction for the longest sound waves, which phono3py's mesh samples poorly, gives 16% of the conductivity.", "Tunnelling isn't calculated again for the mean values without four-phonon scattering, with one isotope of each element and in grains, but is held at 0.56 W/(m K).", "By the fitted force constants, the lowest optical mode at Γ is 114 cm⁻¹, with 43% of its kinetic energy on Sb, 28% on O (15% on O1 and 11% on O2) and 24% on Ca; and the lowest mode of the waves that double the cell, at q = (0, 0, 1/2), is 84 cm⁻¹, moving the atoms mostly along a, with 38% of its kinetic energy on Sb, 26% on O (10% on O1), 22% on Ca and 14% on Fe.", "A separate calculation of its harmonic spectrum, by frozen waves, found no imaginary mode at its own wavevectors."]}, "run_times": {"this_property": ["Drawing of randomly displaced supercells: 3 s on 4 vCPUs (Intel Xeon).", "r²SCAN+U single point, 40 runs (spin-polarised): from 35 s (120 atoms, 4 k-points) to 2.1 min (200 atoms, 4 k-points) on 16 vCPUs (AMD EPYC), summing to 42 min.", "PBEsol+U single point, 2 runs (40 atoms, spin-polarised): 13 s (24 k-points) and 36 s (90 k-points) on 16 vCPUs (AMD EPYC).", "PBEsol+U relaxation (40 atoms, 24 k-points, spin-polarised, 5 steps): 27 s on 16 vCPUs (AMD EPYC).", "PBEsol+U single point with band energies, 2 runs (40 atoms, 90 k-points, spin-polarised): 34 s (bands at 7 k-points) and 63 s (bands at 69 k-points) on 16 vCPUs (AMD EPYC).", "PBEsol+U DFPT permittivity and Born charges with their ground state (40 atoms, 36 k-points, 4×4×4 k-mesh for the field's response in a reduced basis, spin-polarised): 14 min on 16 vCPUs (AMD EPYC).", "phono3py and FourPhonon, phonon Boltzmann transport with three-phonon scattering and randomly sampled four-phonon processes, after a fit of force constants to given forces (20 atoms, 315 three-phonon q-points): 6.3 min on 16 vCPUs (AMD EPYC).", "Together these used 17 vCPU-hours."]}}